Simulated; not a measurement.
{"formula": "BaY2MnS5", "space_group": "I4/mcm", "property": "lattice thermal conductivity", "of": {"temperature_K": 600}, "method": {"name": "the phonons' Boltzmann equation with three-phonon, four-phonon and isotope scattering but none by spins, and wave-like tunnelling between branches, on forces from r²SCAN", "program": "The DFT code, phono3py 4.13 and FourPhonon 1.3, with our own scripts for the force constants", "known_error": "In our tests near 300 K, some in PBEsol, crystals that were too anharmonic for this method or had imaginary modes came out at 0.3 to 4 times the measured value."}, "notes": ["The crystal is taken as perfectly ordered, and any mixing of its elements on one kind of site, as in a solid solution, would usually lower the conductivity, and greatly if their masses differ widely.", "The forces are those of the antiferromagnetic state that was calculated, at 0 K. Heat that the spins carry is left out, and so is their scattering of phonons. That scattering would lower the lattice's part, above all where the spins are disordered. In our test at 300 K, MnF₂, MnO and MnTe, and NiO and Fe₂O₃ with a U, came out at 0.7 to 1.4 times their measured conductivities, but Cr₂O₃ at 3.4 times.", "An element's sites are numbered in the order in which the structure lists them.", "Wavevectors q are in the reciprocal axes of the conventional cell.", "The remaining notes are on the crystal's structure and ground state.", "r²SCAN can choose the wrong magnetic order, or give one to a crystal that really has none."], "caution": "Some of these results are doubtful; see the notes after them.", "values": {"conductivity_W_per_m_K": null}, "structure": {"cell": {"a": 7.721, "c": 13.65}, "sites": [["Ba", "4a", 0, 0, 0.25], ["Y", "8h", 0.1621, 0.6621, 0], ["Mn", "4b", 0, 0.5, 0.25], ["S", "4c", 0, 0, 0], ["S", "16l", 0.1508, 0.6508, 0.3706]], "relaxed_in": "r²SCAN", "starting_structure": "a guess, made by putting other elements into another crystal's structure, and relaxing or resizing it with learned potentials"}, "ground_state": {"method": "r²SCAN", "program": "dft", "energy_above_hull_meV_per_atom": 78, "magnetic_order": "antiferromagnetic"}, "notes_on_the_results": {"notes": ["The conductivity isn't settled, since at 600 K the calculated widths of its phonons are on average 12.2% of their frequencies, and we trust this perturbation theory only up to 8%. The fitted force constants give no imaginary phonon.", "The solution itself came to 0.76 W/(m K), as a mean over directions. That and the figures below may be far off, and count as no values. In our tests, crystals that were too anharmonic mostly came out at 0.4 to 0.9 times their measured conductivities, but CuI at 4 times. The force constants were fitted to the forces in 66 randomly displaced supercells, with Born charges found by perturbation theory with PBEsol+U, on the crystal as relaxed in that, with a U of 3.9 eV on Mn.", "By direction, the solution came to 0.77 W/(m K) in the plane of a and b, and 0.73 along c.", "The heat capacity is 1.80 MJ/(m³ K). In displacements as large as classical thermal motion's, the cubic forces are 25% of the harmonic ones. The strongest bonds set that figure, which says little of a loosely held atom. Over all the modes, most of which carry little heat, the phonons' widths are on average 12.2% of their frequencies. Four-phonon collisions make 16% of the scattering of those that carry the heat.", "Half of the heat is carried by phonons below 43 cm⁻¹, and nine tenths below 163, in a spectrum that reaches 415 and whose widest gap runs from 263 to 339. Half is carried by free paths of over 6.3 nm, in modes that hold 0.52% of the heat capacity. Half is carried by phonons that are faster than 2.5 km/s, and half by those that live longer than 2.1 ps. These medians follow whichever modes still carry the heat, so more scattering can raise them.", "By frequency, in steps of 25 cm⁻¹ from zero, the shares of the heat are 19, 41, 13, 6, 4, 4, 2, 2 and 2%, with 5% above 225. By branch, counted from the lowest at each wavevector, the first 6 carry 20, 25, 25, 3, 1 and 1%, and the other 48 together 26%.", "These are the 8 modes with the largest shares of the heat on this mesh of 490 wavevectors, each with its number of equivalent wavevectors, its frequency, speed and lifetime, and their joint share: branch 3 at q = (1/7, 0, 0), ×4, 30 cm⁻¹, 4.8 km/s, 6.6 ps, 6.5%; branch 2 at q = (1/7, 0, 0), ×4, 19 cm⁻¹, 3.0 km/s, 11 ps, 4.3%; branch 3 at q = (0, 0, 1/5), ×2, 26 cm⁻¹, 5.1 km/s, 9.9 ps, 4.0%; branch 1 at q = (1/7, 0, 1/5), ×8, 22 cm⁻¹, 2.8 km/s, 7.7 ps, 4.0%; branch 3 at q = (1/7, 0, 1/5), ×8, 38 cm⁻¹, 4.5 km/s, 2.9 ps, 3.9%; branch 2 at q = (1/7, 0, 1/5), ×8, 23 cm⁻¹, 2.9 km/s, 5.8 ps, 3.2%; branch 3 at q = (1/7, 1/7, 0), ×4, 45 cm⁻¹, 4.6 km/s, 3.9 ps, 2.9%; branch 3 at q = (1/7, 1/7, 1/5), ×8, 49 cm⁻¹, 4.3 km/s, 2.3 ps, 2.7%. The modes nearest Γ also stand for the longer waves that the mesh misses, so their shares, and those of the lowest frequencies, depend on the mesh. The four-phonon rates are sampled at random, so the lifetime and share of a mode that is scattered mostly that way can be far off.", "It would be 12% higher without four-phonon scattering, the same with one isotope of each element, and the same by relaxation times, which treat every collision as resisting the flow. Tunnelling between modes gives 49% of it, or 0.37 W/(m K), which is left out of the shares of the heat above. Our own correction for the longest sound waves, which phono3py's mesh samples poorly, gives 8% of the conductivity. In grains of 100 nm, whose walls scatter every phonon, it is 0.71 W/(m K), or 93% as much. That includes 0.37 W/(m K) of tunnelling, which was calculated again with the walls' scattering added to the modes' widths. Of the heat in those grains, tunnelling aside, half is carried below 47 cm⁻¹ and nine tenths below 176, and the lowest three branches carry 66%. With tunnelling, the conductivity within such a grain is 0.73 W/(m K) along a, 0.73 along b and 0.68 along c. Tunnelling isn't calculated again for the mean values without four-phonon scattering and with one isotope of each element, but is held at 0.37 W/(m K).", "By the fitted force constants, the lowest optical mode at Γ is 61 cm⁻¹, moving the atoms mostly along c, with 92% of its kinetic energy on Ba; and the lowest mode of the waves that double the cell, at the zone-boundary point q = (0, 0, 1), is 49 cm⁻¹, moving the atoms mostly perpendicular to c, with 46% of its kinetic energy on Y, 26% on S (22% on S2), 14% on Ba and 13% on Mn. A mode can be low because its atoms are heavy, so these shares needn't show which atom is held most loosely.", "At 600 K its phonons are strongly damped. Heat then also shifts their frequencies, which is left out, and can change the value by a third or more.", "A separate calculation of its harmonic spectrum, by frozen waves, found no imaginary mode at its own wavevectors.", "The remaining notes are on the crystal's structure and ground state.", "Without a U, the gap in r²SCAN of a compound with moments on an open d shell can be several times too narrow."]}, "run_times": {"this_property": ["Drawing of randomly displaced supercells: 2 s on 4 vCPUs (Intel Xeon).", "r²SCAN single point, 70 runs (spin-polarised): from 11 s (54 atoms, 4 k-points) to 98 s (90 atoms, 12 k-points) on 16 vCPUs, summing to 37 min.", "PBEsol+U single point, 2 runs (18 atoms, spin-polarised): 15 s (3×3×3 k-mesh) and 43 s (5×5×5 k-mesh) on 4 vCPUs (Intel Xeon).", "PBEsol+U relaxation (18 atoms, 3×3×3 k-mesh, spin-polarised, 6 steps): 30 s on 4 vCPUs (Intel Xeon).", "PBEsol+U single point with band energies, 3 runs (18 atoms, 5×5×5 k-mesh, spin-polarised): from 17 s (bands at 17 k-points) to 30 s (bands at 41 k-points) on 16 vCPUs, summing to 66 s.", "PBEsol+U DFPT permittivity and Born charges with their ground state (18 atoms, 75 k-points, further k-points of its own for the field's response, spin-polarised): 78 s on 16 vCPUs (AMD EPYC).", "phono3py and FourPhonon, phonon Boltzmann transport with three-phonon scattering and randomly sampled four-phonon processes, after a fit of force constants to given forces (18 atoms, 490 three-phonon q-points): 3.6 min on 16 vCPUs (AMD EPYC).", "Together these used 11 vCPU-hours."]}}